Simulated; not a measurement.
{"formula": "Ca4RuN4", "space_group": "P-1", "property": "effective masses", "method": {"name": "r²SCAN without spin–orbit coupling or phonons, as the bare bands' conductivity masses, averaged over each edge's carriers at 300 K", "program": "The DFT code and BoltzTraP2 26.3.1", "known_error": "Our tests don't cover masses that fail their checks, or that are from a gap under 0.1 eV."}, "notes": ["Carrier masses, by BoltzTraP2 on the DFT code's bands in r²SCAN without spin–orbit coupling, whose gap is 0.09 eV. They are averaged over the carriers in all of a band edge's valleys at 300 K, with one relaxation time. Below, k is in the reciprocal axes of the conventional cell. The figures in these notes are only a guide, and aren't given as values."], "caution": "Some of these results are doubtful; see the notes after them.", "values": {"electron_mass_mₑ": null, "hole_mass_mₑ": null}, "structure": {"cell": {"a": 6.022, "b": 6.035, "c": 8.573, "alpha": 87.48, "beta": 70.16, "gamma": 69.34}, "sites": [["Ca", "2i", 0.0612, 0.2338, 0.4317], ["Ca", "2i", 0.1908, 0.2265, 0.0192], ["Ca", "2i", 0.2689, 0.7166, 0.1533], ["Ca", "2i", 0.4289, 0.2926, 0.6209], ["Ru", "2i", 0.382, 0.8003, 0.7564], ["N", "2i", 0.1708, -0.0002, 0.6614], ["N", "2i", 0.2695, 0.554, 0.8907], ["N", "2i", 0.3008, 0.4828, 0.3829], ["N", "2i", 0.4206, 0.0232, 0.2018]], "relaxed_in": "r²SCAN", "starting_structure": "a calculated one from the Materials Project"}, "ground_state": {"method": "r²SCAN", "program": "dft", "energy_above_hull_meV_per_atom": 95, "magnetic_order": "none"}, "notes_on_the_results": {"notes": ["Electrons, whose edge lies at the zone-boundary point k = (0, 0.5, −0.5): 0.75 mₑ at 6° from [1−10], 1.57 at 8° from [10−1] and 8.76 at 11° from [111], with a harmonic mean of 1.44. Their density-of-states mass, with all bands and valleys, is 2.24 mₑ. At the edge's own wavevector, the next band lies 0.50 eV higher. Among the states within 0.1 eV of the edge, that vertical distance falls to about 0.28 eV.", "Holes, whose edge lies at a point near k = (0.39, 0.37, −0.03): 1.40 mₑ at 8° from the normal to the bc plane, 1.85 at 21° from b and 2.82 at 14° from [01−1], with a harmonic mean of 1.86. Their density-of-states mass, with all bands and valleys, is 2.56 mₑ. At the edge's own wavevector, the next band lies 0.49 eV lower. Among the states within 0.1 eV of the edge, that vertical distance falls to about 0.32 eV.", "With a gap under 0.1 eV the masses are unsure, since a slight error in the levels could close it, or change a light mass greatly.", "The remaining notes are on the crystal's structure and ground state.", "In r²SCAN, a gap as narrow as this crystal's is often half the real one, or less."]}, "run_times": {"this_property": ["r²SCAN single point with band energies, 6 runs (18 atoms, 90 k-points): from 10 s (bands at 1 k-point) to 30 s (bands at 320 k-points) on 16 vCPUs (AMD EPYC), summing to 1.9 min.", "BoltzTraP2, band interpolation and Boltzmann transport (18 atoms, 5 bands, 615 irreducible k-points): 7 s on 4 vCPUs (Intel Xeon).", "Together these used 30 vCPU-minutes."]}}